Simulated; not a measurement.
{"formula": "Cs3BSe3O12", "space_group": "P2_1/c", "property": "spin–orbit splittings at the band edges", "method": {"name": "r²SCAN with spin–orbit coupling", "program": "dft", "known_error": "In our tests on 11 semiconductors with no atom heavier than tellurium, r²SCAN's split-off energies were typically 5% under the measured ones (in Carrier and Wei, arXiv:cond-mat/0403409), while its gaps are usually too narrow, and its spin splittings have had only one test against measurement (Sakano et al., arXiv:1205.3005)."}, "notes": ["The bands, and so the gap, were made self-consistent with spin–orbit coupling, with no atom moved.", "The crystal has an inversion, which with time reversal keeps every level twofold, so no band's spins are split.", "Coordinates of k are in the reciprocal axes of the conventional cell.", "The remaining notes are on the crystal's structure and ground state.", "The gap in r²SCAN is typically 20 to 30% too narrow, by our tests."], "values": {"r²SCAN_gap_without_the_coupling_eV": 4.23, "r²SCAN_gap_with_the_coupling_eV": 4.23, "valence_top_at": "zone-boundary point k = (0.5, 0, 0)", "conduction_bottom_at": "Γ", "valence_spin_splitting_meV": 0, "valence_spin_splitting_coefficient_α_eV_Å": 0, "conduction_spin_splitting_meV": 0, "conduction_spin_splitting_coefficient_α_eV_Å": 0}, "structure": {"cell": {"a": 11.483, "b": 8.046, "c": 15.842, "beta": 101.25}, "sites": [["Cs", "4e", 0.0369, 0.223, 0.4525], ["Cs", "4e", 0.3659, 0.0718, 0.1982], ["Cs", "4e", 0.3748, 0.7085, 0.9411], ["B", "4e", 0.1583, 0.0503, 0.7693], ["Se", "4e", 0.0088, 0.7051, 0.312], ["Se", "4e", 0.3149, 0.5722, 0.1675], ["Se", "4e", 0.3356, 0.1737, 0.9052], ["O", "4e", 0.0658, 0.075, 0.142], ["O", "4e", 0.078, 0.1959, 0.7722], ["O", "4e", 0.0887, 0.6059, 0.2466], ["O", "4e", 0.0876, 0.6643, 0.876], ["O", "4e", 0.2241, 0.0319, 0.8568], ["O", "4e", 0.2237, 0.0817, 0.7018], ["O", "4e", 0.2287, 0.6638, 0.0873], ["O", "4e", 0.2769, 0.142, 0.3919], ["O", "4e", 0.3584, 0.1073, 0.0037], ["O", "4e", 0.3604, 0.6937, 0.249], ["O", "4e", 0.4181, 0.0385, 0.6381], ["O", "4e", 0.4478, 0.151, 0.8582]], "relaxed_in": "r²SCAN", "starting_structure": "a calculated one from the Materials Project"}, "ground_state": {"method": "r²SCAN", "program": "dft", "energy_above_hull_meV_per_atom": 0, "magnetic_order": "none"}, "notes_on_the_results": {"notes": ["Without the coupling, neither edge is a threefold level that lies clear of the other bands, so no split-off energy is given."]}, "run_times": {"this_property": ["r²SCAN+SOC single point with band energies (76 atoms, 8 k-points, with a search for the band edges over many further k-points): 81 s on 16 vCPUs (AMD EPYC)."]}}